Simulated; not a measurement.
{"formula": "WPd6Au", "space_group": "P4/mmm", "property": "orbital make-up of the electronic states", "method": {"name": "r²SCAN, with Löwdin's projections of the states", "program": "our DFT code", "known_error": "In our tests on 61 crystals, our DFT code and VASP agreed within 0.05 eV on a centre and 1 point on a share nine times in ten, but another choice of orbitals often changes a share by 10 to 60% of itself, and typically moves a centre by 0.1 eV, or by 0.3 for an early metal's d and 0.7 for a metal's p."}, "notes": ["Our DFT code projects the states on free atoms' orbitals, made orthogonal by Löwdin's method, and our own script averages over energy, so counts and shares are approximate.", "A shell's centre is the mean energy of the middle 80% of its filled states, over all its element's atoms, and its marks are the means around their 10% and 90% points. Its count includes its share of the bonds, so a formally empty shell has one too.", "Energies are from the Fermi level, and states are counted down to −12 eV, or −17 for W 5d. A shell may have gaps between its marks, so its centre is a mean and needn't be a level. Weight in a distant band can pull a mark far out, and the centre too.", "Densities of states are of both spins, and are converged to about 5%, except beside narrow peaks and in dips. Those at the Fermi level are averaged over about 0.1 eV, so beside a steep edge they take in its tail.", "The rest of the states lies in shells that aren't named, such as most elements' outer s, or in no orbital, as between the atoms. Most metals' empty p shells aren't projected on, so their neighbours' counts and shares take in part of that weight.", "These states are calculated without spin–orbit coupling, which would split Au 5d and W 5d."], "structure": {"cell": {"a": 3.933, "c": 7.862}, "sites": [["W", "1a", 0, 0, 0], ["Pd", "1c", 0.5, 0.5, 0], ["Pd", "1d", 0.5, 0.5, 0.5], ["Pd", "4i", 0, 0.5, 0.2357], ["Au", "1b", 0, 0, 0.5]], "relaxed_in": "r²SCAN", "starting_structure": "a calculated one from the Open Quantum Materials Database"}, "values": {"filled_shells": {"W 5d": {"electrons_per_atom": 4.6, "centre_eV": -3.65, "lower_mark_eV": -5.8, "upper_mark_eV": -0.9}, "Pd 4d": {"electrons_per_atom": 9.3, "centre_eV": -3.12, "lower_mark_eV": -5.4, "upper_mark_eV": -1.0}, "Au 5d": {"electrons_per_atom": 9.7, "centre_eV": -4.04, "lower_mark_eV": -5.5, "upper_mark_eV": -1.5}}, "states_at_the_fermi_level_per_eV_per_atom": 0.34, "mean_states_per_eV_per_atom_in_ranges_from_the_fermi_level": {"−1.5 to 0 eV": 1.04, "−0.3 to 0 eV": 0.4, "0 to 0.3 eV": 0.45, "0 to 1.5 eV": 0.72}, "shares_at_the_fermi_level_percent": {"Pd 4d": 45, "W 5d": 33, "Au 5d": 7, "the rest": 15}, "states_at_the_fermi_level_per_eV_per_atom_of_its_element": {"W 5d": 0.88, "Pd 4d": 0.2, "Au 5d": 0.2}}, "ground_state": {"method": "r²SCAN", "program": "our DFT code", "energy_above_hull_meV_per_atom": 0, "magnetic_order": "none"}, "notes_on_the_results": {"notes": ["Within 1.5 eV of the Fermi level the density of states, per eV and atom and averaged over about 0.1 eV, is highest (1.58) at the lower end of that range. Within 1.5 eV of the Fermi level it is lowest (0.31) at −0.05 eV."]}, "run_times": {"this_property": ["Our DFT code, r²SCAN single point with density of states (8 atoms, 405 k-points, 2,601-point k-mesh for the density of states): 13 s on 16 vCPUs (AMD EPYC)."]}}